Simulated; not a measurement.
{"formula": "Sc2S3", "space_group": "P-1", "property": "point defect", "of": {"defect": "Al on Sc's site", "site": ["Sc", "2i", 0.3329, 0.8409, 0.4778]}, "method": {"name": "HSE06 supercell at one k-point, with the atoms held where r²SCAN left them after a search in PBEsol, and corrected for its size", "program": "VASP 6.6.1, with our DFT code for the band gap and the permittivities, and pydefect 0.10.1 for the correction", "known_error": "This sort of defect wasn't checked systematically, but donors' levels deeper than 0.1 eV were 0.3 eV from measured ones on average, and anion vacancies' 0.5 eV; it binds localised holes less deeply than our study in r²SCAN, by up to 2 eV in the widest gaps."}, "notes": ["An electron that might trap itself beside it wasn't sought. This Al has no valence electron left to give once the defect's charge is 0, so at +2 the further holes are on the host's atoms. Only the nearest neighbours are listed, so longer bonds may be left out.", "The remaining notes are on the crystal's structure and ground state.", "The gap in r²SCAN is typically 20 to 30% too narrow, by our tests."], "caution": "Some of these results are doubtful; see the notes after them.", "structure": {"cell": {"a": 6.41, "b": 6.409, "c": 12.266, "alpha": 79.98, "beta": 85.02, "gamma": 60.04}, "sites": [["Sc", "1a", 0, 0, 0], ["Sc", "1g", 0, 0.5, 0.5], ["Sc", "2i", 0.3324, 0.3327, 0], ["Sc", "2i", 0.3329, 0.8409, 0.4778], ["Sc", "2i", 0.3349, 0.7474, 0.7531], ["S", "2i", 0.0086, 0.7069, 0.8806], ["S", "2i", 0.0258, 0.1134, 0.6186], ["S", "2i", 0.3214, 0.4858, 0.6185], ["S", "2i", 0.3335, 0.0309, 0.8806], ["S", "2i", 0.343, 0.6171, 0.1213], ["S", "2i", 0.3467, 0.218, 0.3815]], "relaxed_in": "r²SCAN", "starting_structure": "a guess, made by putting other elements into another crystal's structure, and relaxing or resizing it with learned potentials"}, "values": {"host_band_gap_eV": 2.23, "stable_charges": [2, 0], "transition_levels": [{"charges": "+2/0", "above_valence_band_eV": 0.11, "below_conduction_band_eV": 2.12}]}, "ground_state": {"method": "r²SCAN", "program": "our DFT code", "energy_above_hull_meV_per_atom": 12, "magnetic_order": "none"}, "notes_on_the_results": {"notes": ["Charges from +2 to −2 were calculated, in a supercell of 60 atoms whose images lie 11.1 Å apart. There, at one mean-value k-point, away from Γ, VASP relaxed 18 defect structures with PBEsol, and then, with r²SCAN, the best at each charge that the defect held. A relaxation stops, often at its first step in the second functional, once it is predicted to gain under 4 meV more in the first or 8 meV in the second, and that gain is counted. One that runs out of steps may have up to 50 meV left. The size correction (after Kumagai and Oba) uses a static permittivity of 19 to 20 by axis. Of three sites it is on the one that is lowest at a charge of 0, by 0.15 and 0.37 eV in PBEsol. Its other charges were started only there, and on another site its levels may differ. Of the five sites that Sc has, only three were calculated.", "VASP then ran HSE06 on four of the defect's structures and on the perfect cell, with the atoms held. Those are the states that were stable in r²SCAN or might become so, and the hybrid hasn't tested any other charge. The valence-band top is the perfect cell's highest level, moved by r²SCAN's step from its k-point to the true top, and the gap of 2.2 eV is HSE06's by our DFT code.", "As the Fermi level rises through the gap, the defect's charge goes from +2 to 0. (+2/0) lies 0.11 eV above the valence-band top and 2.12 eV below the conduction-band bottom. It takes more than one electron at once (negative U), and there the charge +1 lies 0.23 eV higher. No negative state was found to be stable in the gap.", "Counting from the valence-band top, the study from r²SCAN's energies, in the same gap, has (+1/0) at 0.01 eV. That study's energy at a charge of +1 isn't plain r²SCAN's, whose self-interaction tends to spread a carrier. The trapped hole's energy is taken from its orbital, as calculated in the same structure without that carrier.", "At a charge of 0, it has 6 S at 2.43 to 2.53 Å, where Sc had 6 S at 2.54 to 2.64 Å. At a charge of +2, it has 6 S at 2.25 to 2.60 Å, where Sc had 6 S at 2.54 to 2.64 Å, and lies 0.5 Å off the site, and 2 S atoms have moved 0.6 to 0.8 Å towards the defect's site, and two S have formed a bond of 2.16 Å.", "That near the valence-band top, and at so high a charge, (+2/0) may not lie in the gap at all, given the error of the correction for the cell's size.", "The remaining notes are on the crystal's structure and ground state.", "The crystal lies 12 meV per atom above another structure of this formula, one from the Materials Project in space group Fddd."]}, "run_times": {"this_property": ["Our DFT code, r²SCAN single point (20 atoms, 24 k-points): 12 s on 4 vCPUs (AMD EPYC).", "Our DFT code, HSE06 single point with band energies (20 atoms, 30 k-points, bands at 5 k-points): 3.9 min on 32 vCPUs (AMD EPYC).", "Our DFT code, r²SCAN single point with band energies (20 atoms, 60 k-points, bands at 4 k-points): 14 s on 16 vCPUs (AMD EPYC).", "Our DFT code, r²SCAN DFPT Γ-point phonons, permittivity and Born charges with their ground state (20 atoms, 40 k-points, further k-points of its own for the field's response): 1.8 min on 16 vCPUs (AMD EPYC).", "pydefect, finite-size charge corrections, 23 runs: 2 to 5 s each on 4 vCPUs, summing to 60 s.", "Its runs, timed or not, include those on the perfect crystal, and the semilocal search for the defect's structures."]}}